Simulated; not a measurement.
{"formula": "SrIrInSn", "space_group": "R3m", "property": "Bader charges", "method": {"name": "r²SCAN, with Bader's analysis of the density", "program": "our DFT code", "known_error": "In our tests on over 100 crystals, our DFT code's and VASP's mean charges of an element differed by 0.01 e in the median, and by about 0.3 e at most, in perchlorates, where our DFT code's match a calculation with all the electrons."}, "notes": ["A Bader charge is not an oxidation state: in a salt it's usually smaller, and in an alloy it also counts how the atoms share the space.", "Our own script averages the atoms' charges, and gives any maximum of the density on a bond between two like atoms of a non-metal or metalloid to those atoms.", "Electrons between the atoms, as in an electride, count as an atom's unless the density has a maximum there.", "The values leave out spin–orbit coupling."], "structure": {"cell": {"a": 4.57, "c": 17.328}, "sites": [["Sr", "3a", 0, 0, 0], ["Ir", "3a", 0, 0, 0.1837], ["In", "3a", 0, 0, 0.7915], ["Sn", "3a", 0, 0, 0.549]], "relaxed_in": "r²SCAN", "starting_structure": "a calculated one from the Alexandria database"}, "values": {"mean_charges_e": {"Sr": 1.38, "Ir": -1.48, "In": 0.05, "Sn": 0.05}, "mean_basin_volumes_Å3": {"Sr": 20.8, "Ir": 29.7, "In": 28.0, "Sn": 26.1}}, "ground_state": {"method": "r²SCAN", "program": "our DFT code", "energy_above_hull_meV_per_atom": 85, "magnetic_order": "none"}, "run_times": {"this_property": ["Our DFT code, r²SCAN single point with Bader charges (4 atoms, 2,646 k-points): 27 s on 4 vCPUs (AMD EPYC)."]}}